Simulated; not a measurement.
{"formula": "YbCo2", "space_group": "Fd-3m", "property": "plasma frequency and Fermi velocity", "method": {"name": "r²SCAN", "program": "The DFT code and BoltzTraP2 26.3.1", "known_error": "In our tests on 28 metals, its plasma frequencies missed the measured ones by 13% in the median and were mostly too high, most of all in the magnets Fe and FeSn, at 1.7 and 2.6 times the measured."}, "notes": ["BoltzTraP2 interpolated the bands from 195 irreducible k-points. The sums over the Fermi surface are at 300 K, without spin–orbit coupling. The plasma frequency is Drude's, unscreened. All electrons are taken to have one mean free path λ, which isn't calculated. Correlations that make electrons heavier are left out.", "These are the figures of the magnetic order that is given, and can change much with that order.", "The remaining notes are on the crystal's structure and ground state.", "r²SCAN binds trivalent Yb too weakly, by about 0.6 eV for each Yb atom beyond its usual error, and divalent YbCl₂ by 0.4, in our tests against measurement. It also puts Yb's filled 4f levels too high, which narrows the gap of a compound of divalent Yb or closes it.", "r²SCAN can give a metal moments that are too large, or that the real one lacks, and can choose the wrong order."], "caution": "The crystal's structure or ground state is in some doubt; see the notes after the results.", "structure": {"origin_choice": 2, "cell": {"a": 7.106}, "sites": [["Yb", "8a", 0.125, 0.125, 0.125], ["Co", "16d", 0.5, 0.5, 0.5]], "relaxed_in": "r²SCAN", "starting_structure": "a measured one from the Crystallography Open Database"}, "values": {"plasma_frequency_eV": 3.49, "rms_fermi_velocity_1e5_m_per_s": 2.6, "resistivity_times_mean_free_path_1e-16_ohm_m2": 14.0, "spin_polarisation_of_current_percent": 49}, "ground_state": {"method": "r²SCAN", "program": "dft", "energy_above_hull_meV_per_atom": 0, "magnetic_order": "ferromagnetic"}, "notes_on_the_results": {"notes": ["The mean plasma frequency is 3.01 eV for the majority spin and 1.76 eV for the minority spin, which add in squares. In these sums the two spins have 0.13 and 0.90 states per eV and atom, with root-mean-square velocities of 6.25 and 1.41 × 10⁵ m/s. With one relaxation time, the current's spin polarisation is 49%, in favour of the majority spin.", "The remaining notes are on the crystal's structure and ground state.", "Spin–orbit coupling takes the ground state's density of states at the Fermi level from 1.10 to 1.49 per eV per atom. So large a change may come from a sharp peak, and is then unreliable."]}, "run_times": {"this_property": ["r²SCAN single point with band energies, 2 runs (6 atoms, 1,024 k-points, spin-polarised): 35 s (bands at 35 k-points) and 41 s (bands at 84 k-points) on 4 vCPUs (AMD EPYC).", "r²SCAN single point with band energies, 3 runs (6 atoms, 1,024 k-points, spin-polarised): from 17 s (bands at 195 k-points) to 22 s (bands at 320 k-points) on 16 vCPUs (AMD EPYC), summing to 58 s.", "BoltzTraP2, band interpolation and Boltzmann transport, 3 runs (6 atoms): from 33 s (25 bands, 84 irreducible k-points) to 45 s (24 bands, 35 irreducible k-points) on 4 vCPUs (AMD EPYC), summing to 1.9 min.", "Together these used 28 vCPU-minutes."]}}